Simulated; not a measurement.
{"material": "ZrO2 with Cd on 3.12% of the cation sites and compensating vacancies on 1.56% of the O sites, stress-free", "series": ["ZrO2 with 1 X on cation sites and 1 anion vacancy, in a cell of 32 formula units, stress-free: the element X changes", "Fluorite oxides with 1 Cd on cation sites and 1 anion vacancy, in a cell of 32 formula units, stress-free: the host changes", "ZrO2 with n Cd on cation sites and n anion vacancies, in a cell of 32 formula units, stress-free: the number n changes"], "method": "Plane-wave PAW DFT in our DFT code, with static nuclei, in a neutral periodic cell of 32 formula units, Zr31CdO63. Structures were searched with the learned potential PET-MAD, which also proposed the steps, and relaxed on r²SCAN+rVV10's forces at the k-point (¼, ¼, ¼). Values in r²SCAN, PBEsol and LDA are each relaxed again in that functional, on its own lattice, and HSE06's are single points on the r²SCAN+rVV10 structures. Energies, gaps and charges are taken on four k-points that include Γ, after a search for lower electronic states, which also tries spin in the main method, and in the others if the gap is narrow. A gap is between the last filled and the first empty level there, a defect's included. The smooth cutoff is centred at 570 eV, or 510 eV in HSE06. The cell's edges are free and its angles held. The polar phase's long axis is a, its polar and spacer layers alternate along b, and its polar axis is c. Space groups are those of the pure oxides. The starting state was tested for a plateau by relaxing its atoms further, towards 0.001 eV/Å, and then its cell if they moved, and any fall of over 0.5 meV per formula unit was kept. The reversed states and any minimum on a route weren't tested so. The cations are in one fixed quasi-random arrangement. Coordinations are Hoppe's effective ones, with their weighted bond lengths. The dopants' and vacancies' sites aren't searched again in the reversed state, so it can differ in energy. Uniform reversal is a climbing elastic band on which the rows of anions along c are held in step, as is the ions' net shift along a and b. The atoms are otherwise free. A barrier is its top over the starting state. That top wasn't tested for a second unstable direction, so a lower way may lie beside it. The polarisation is half the charge that a reversal moves along c, by Berry phases. Those phases, and the images' and the reversed state's energies, are at (¼, ¼, ¼). The steepest slope is the field along c at which the band's own path would run downhill throughout. Nothing is relaxed in a field, so it only estimates the intrinsic coercive field. Real films switch by nuclei and moving walls, at lower fields. The free path holds no atoms, and its barrier depends on the cell's size. It was searched with PET-MAD, on which its way between the saddles rests. The other methods have only the saddle that is highest in the main one.", "known_errors": ["The checks against measurements give mean differences, for r²SCAN+rVV10 unless another method is named. Our marks were set beforehand. A value's is in brackets, and changes between compositions or stresses have to be within 50% of their size, with 80% going the right way.", "The polarisation by the tetragonal route, against spontaneous ones inferred from Y-doped HfO2 films: 12% off on 3 values (mark 20%). This met our marks.", "That polarisation, against √3 times the remanent one of (111) HfO2 films with Ce, Y or Zr: 2.1 times as large on 5 values (mark 20%); the changes are 46% off; 2 of 2 go the right way. This missed our marks. A remanent value counts only the part of a film that is polar and switches.", "The steepest slope of a uniform reversal's energy against its polarisation, on the route where it's least, against the coercive fields along c of (111) HfO2 films with Ce, Y or Zr: 7.7 times as large on 5 values (mark 50%). This missed our marks. Films switch by nuclei and moving walls.", "Barriers have no measured values. Other dopants weren't checked, nor the effects of vacancies or strain.", "VASP's r²SCAN+rVV10 differs by 4% on 22 barriers (of 74 meV per formula unit on average).", "In undoped crystals, on 24 barriers (of 106 meV per formula unit on average), the differences from the RPA are 5% for r²SCAN+rVV10, 7% for r²SCAN, 5% for PBEsol, 9% for LDA and 12% for HSE06.", "The free path is searched twice, the second time harder, and the lower sound one is kept. ", "Our DFT code warns that the Berry phases' mesh is coarse, but 2×2×4 k-points changed 15 polarisations by 0.3% at most.", "Another quasi-random arrangement of the dopants changed 48 uniform barriers by 11% on average, and 37 meV per formula unit at most."], "starting_state": {"r²SCAN+rVV10": {"a_b_c_A": [5.271, 5.061, 5.101], "volume_per_cation_site_A3": 34.02, "by_element": {"Cd": {"coordination": 5.7, "bond_A": 2.277, "bader_charge_e": 1.33}, "Zr": {"coordination": 6.7, "bond_A": 2.143, "bader_charge_e": 2.69}, "O": {"coordination": 3.4, "bond_A": 2.144, "bader_charge_e": -1.34}}, "mean_anion_shifts_from_fluorite_A": {"tetragonal_along_a": 0.348, "polar_along_c": 0.28, "antipolar_along_c": 0.274}}, "gap_eV": {"r²SCAN+rVV10": 3.55, "HSE06": 4.63}}, "uniform_reversal": {"by the tetragonal structure": {"motion": "The threefold oxygens go back through their fluorite sites, and the same layers end polar.", "barrier_meV_per_formula_unit": {"r²SCAN+rVV10": 32.1, "r²SCAN": 31.4, "PBEsol": 31.4, "LDA": 27.9, "HSE06": 30.7}, "polarisation_uC_per_cm2": {"r²SCAN+rVV10": 49.3, "r²SCAN": 47.4, "PBEsol": 50.0, "LDA": 51.7}, "steepest_slope_as_a_field_there_and_back_MV_per_cm": {"r²SCAN+rVV10": [8.7, 6.8], "r²SCAN": [8.4, 6.5], "PBEsol": [8.6, 6.9], "LDA": [8.1, 7.0]}, "reversed_state's_energy_meV_per_formula_unit": {"r²SCAN+rVV10": 10.2, "r²SCAN": 9.3, "PBEsol": 8.9, "LDA": 9.0}, "r²SCAN+rVV10": {"tetragonal_minimum": "yes", "anions'_mean_travel_against_the_cations_A": 0.539, "effective_charge_of_an_anion_over_that_travel_e": -1.97, "images": {"charge_switched_uC_per_cm2": [0.0, 6.5, 13.0, 19.7, 26.2, 36.9, 48.5, 61.6, 74.5, 79.2, 85.3, 91.9, 98.5], "energy_meV_per_formula_unit": [0.0, 5.2, 16.7, 26.9, 30.3, 23.7, 16.8, 24.3, 32.0, 30.5, 24.2, 14.9, 10.2], "largest_force_left_eV_per_A": 0.03}}, "top": {"r²SCAN+rVV10": {"a_b_c_A": [5.24, 5.094, 5.102], "volume_per_cation_site_A3": 34.05, "by_element": {"Cd": {"coordination": 6.0, "bond_A": 2.274, "bader_charge_e": 1.35}, "Zr": {"coordination": 6.4, "bond_A": 2.138, "bader_charge_e": 2.69}, "O": {"coordination": 3.2, "bond_A": 2.141, "bader_charge_e": -1.35}}, "mean_anion_shifts_from_fluorite_A": {"tetragonal_along_a": 0.296, "polar_along_c": -0.12, "antipolar_along_c": -0.099}}, "gap_eV": {"r²SCAN+rVV10": 3.96, "HSE06": 5.07}}}, "with the layers changing roles": {"motion": "The spacer layers turn polar as the polar ones turn into spacers. Halfway is the Pbcn structure, or the tetragonal one where the antipolar shift vanishes.", "barrier_meV_per_formula_unit": {"r²SCAN+rVV10": 42.1, "r²SCAN": 40.4, "PBEsol": 41.5, "LDA": 40.0, "HSE06": 39.8}, "polarisation_uC_per_cm2": {"r²SCAN+rVV10": 50.4, "r²SCAN": 48.2, "PBEsol": 50.7, "LDA": 52.6}, "steepest_slope_as_a_field_there_and_back_MV_per_cm": {"r²SCAN+rVV10": [8.8, 7.8], "r²SCAN": [8.6, 7.6], "PBEsol": [8.7, 7.7], "LDA": [8.8, 7.4]}, "reversed_state's_energy_meV_per_formula_unit": {"r²SCAN+rVV10": 16.2, "r²SCAN": 15.5, "PBEsol": 16.5, "LDA": 18.0}, "antipolar_shift_near_halfway_A": {"r²SCAN+rVV10": 0.01, "r²SCAN": 0.0, "PBEsol": 0.0, "LDA": 0.01}, "r²SCAN+rVV10": {"anions'_mean_travel_against_the_cations_A": 0.551, "effective_charge_of_an_anion_over_that_travel_e": -1.97, "images": {"charge_switched_uC_per_cm2": [0.0, 5.8, 11.8, 18.7, 27.6, 33.6, 40.5, 51.0, 60.9, 69.1, 76.4, 82.8, 89.0, 94.8, 100.7], "energy_meV_per_formula_unit": [0.0, 4.2, 14.2, 26.2, 32.1, 29.9, 24.1, 20.1, 27.8, 37.9, 42.0, 38.1, 29.0, 20.0, 16.2], "largest_force_left_eV_per_A": 0.07}}, "top": {"r²SCAN+rVV10": {"a_b_c_A": [5.245, 5.099, 5.104], "volume_per_cation_site_A3": 34.12, "by_element": {"Cd": {"coordination": 5.8, "bond_A": 2.277, "bader_charge_e": 1.35}, "Zr": {"coordination": 6.3, "bond_A": 2.134, "bader_charge_e": 2.69}, "O": {"coordination": 3.2, "bond_A": 2.138, "bader_charge_e": -1.34}}, "mean_anion_shifts_from_fluorite_A": {"tetragonal_along_a": 0.304, "polar_along_c": -0.129, "antipolar_along_c": 0.114}}, "gap_eV": {"r²SCAN+rVV10": 3.88, "HSE06": 4.98}}}, "across the cation planes": {"motion": "The threefold oxygens go on through a plane of cations, by the Pbcm structure. That moves charge the opposite way to the other two routes.", "barrier_meV_per_formula_unit": {"r²SCAN+rVV10": 129.7, "r²SCAN": 141.3, "PBEsol": 134.0, "LDA": 131.4, "HSE06": 161.5}, "polarisation_uC_per_cm2": {"r²SCAN+rVV10": 64.7, "r²SCAN": 66.0, "PBEsol": 64.6, "LDA": 64.7}, "steepest_slope_as_a_field_there_and_back_MV_per_cm": {"r²SCAN+rVV10": [14.2, 14.2], "r²SCAN": [15.2, 15.2], "PBEsol": [14.9, 14.9], "LDA": [14.9, 14.9]}, "reversed_state's_energy_meV_per_formula_unit": {"r²SCAN+rVV10": 0.0, "r²SCAN": 0.0, "PBEsol": 0.0, "LDA": 0.0}, "r²SCAN+rVV10": {"anions'_mean_travel_against_the_cations_A": 0.695, "effective_charge_of_an_anion_over_that_travel_e": -2.01, "images": {"charge_switched_uC_per_cm2": [0.0, 8.2, 18.6, 31.8, 47.4, 64.7, 82.0, 97.6, 110.7, 121.1, 129.3], "energy_meV_per_formula_unit": [0.0, 7.7, 32.1, 71.4, 111.8, 129.6, 111.8, 71.4, 32.2, 7.7, 0.0], "largest_force_left_eV_per_A": 0.04}}, "top": {"r²SCAN+rVV10": {"a_b_c_A": [5.301, 5.011, 5.004], "volume_per_cation_site_A3": 33.23, "by_element": {"Cd": {"coordination": 4.8, "bond_A": 2.221, "bader_charge_e": 1.31}, "Zr": {"coordination": 6.0, "bond_A": 2.124, "bader_charge_e": 2.67}, "O": {"coordination": 3.1, "bond_A": 2.113, "bader_charge_e": -1.34}}, "mean_anion_shifts_from_fluorite_A": {"tetragonal_along_a": 0.358, "polar_along_c": 0.615, "antipolar_along_c": 0.615}}, "gap_eV": {"r²SCAN+rVV10": 3.2, "HSE06": 4.27}}}}, "easiest_uniform_route": {"r²SCAN+rVV10": "by the tetragonal structure", "r²SCAN": "by the tetragonal structure", "PBEsol": "by the tetragonal structure", "LDA": "by the tetragonal structure", "HSE06": "by the tetragonal structure"}, "lowest_free_path_found": {"search": "PET-MAD relaxed 14 paths, towards 3 reversed states. The one that was kept, by its r²SCAN+rVV10 top, began as the route by the tetragonal structure, taken as a moving front. It has 2 high summits in PET-MAD, of which r²SCAN+rVV10 refined 1.", "barrier_meV_per_formula_unit": {"r²SCAN+rVV10": 28.4, "r²SCAN": 28.7, "PBEsol": 28.1, "LDA": 22.8, "HSE06": 28.3}, "r²SCAN+rVV10": {"barrier_eV_per_cell": 0.91, "barrier_over_the_lowest_uniform_one": 0.88, "rows_of_oxygen_at_the_top": {"under a fifth of the way": 0, "on their way": 7, "over four fifths of the way": 1}}, "top": {"r²SCAN+rVV10": {"a_b_c_A": [5.232, 5.093, 5.101], "volume_per_cation_site_A3": 33.98, "by_element": {"Cd": {"coordination": 6.2, "bond_A": 2.295, "bader_charge_e": 1.35}, "Zr": {"coordination": 6.4, "bond_A": 2.14, "bader_charge_e": 2.69}, "O": {"coordination": 3.3, "bond_A": 2.143, "bader_charge_e": -1.35}}, "mean_anion_shifts_from_fluorite_A": {"tetragonal_along_a": 0.289, "polar_along_c": -0.104, "antipolar_along_c": -0.084}}, "gap_eV": {"r²SCAN+rVV10": 4.04, "HSE06": 5.15}}}, "changes": {"from": "ZrO2, stress-free", "the barrier to uniform reversal by the tetragonal structure, in meV per formula unit": {"r²SCAN+rVV10": -10.1, "r²SCAN": -9.4, "PBEsol": -10.1, "LDA": -11.1, "HSE06": -10.4, "methods_agree_on_the_sign": "yes"}, "the barrier to uniform reversal with the layers changing roles, in meV per formula unit": "Not compared, as the two cases' bands pass by different structures halfway.", "the barrier to uniform reversal across the cation planes, in meV per formula unit": {"r²SCAN+rVV10": 0.6, "r²SCAN": -1.1, "PBEsol": -0.8, "LDA": 0.7, "HSE06": -2.3, "methods_agree_on_the_sign": "too close to tell"}, "the barrier on the lowest free path found, in meV per formula unit": {"r²SCAN+rVV10": -13.8, "r²SCAN": -12.1, "PBEsol": -13.5, "LDA": -15.5, "HSE06": -12.6, "methods_agree_on_the_sign": "yes", "note": "The two paths differ in kind, as only one has its rows in step at its top."}, "the polarisation that reverses by the tetragonal structure, in μC/cm²": {"r²SCAN+rVV10": -4.4, "r²SCAN": -4.3, "PBEsol": -4.5, "LDA": -4.7, "methods_agree_on_the_sign": "yes"}, "the polarisation that reverses across the cation planes, in μC/cm²": {"r²SCAN+rVV10": -1.8, "r²SCAN": -1.8, "PBEsol": -1.6, "LDA": -1.4, "methods_agree_on_the_sign": "yes"}}, "r²SCAN+rVV10_structure_at_the_top_by_the_tetragonal_structure": {"cell_A": [[10.481, 0.0, 0.0], [0.0, 10.189, 0.0], [0.0, 0.0, 10.204]], "fractional_positions": {"Cd": "0.9919 0.0044 0.0262", "Zr": "0.9937 0.0047 0.5290; 0.0059 0.2401 0.2737; 0.0099 0.2440 0.7795; 0.9921 0.5064 0.0286; 0.9958 0.4937 0.5164; 0.0068 0.7513 0.2752; 0.0213 0.7320 0.7606; 0.2536 0.0026 0.2721; 0.2599 0.0084 0.7817; 0.2405 0.2464 0.0274; 0.2411 0.2477 0.5278; 0.2529 0.5048 0.2775; 0.2645 0.5068 0.7821; 0.2376 0.7492 0.0284; 0.2482 0.7540 0.5237; 0.4931 0.0059 0.0282; 0.4899 0.0074 0.5265; 0.5025 0.2468 0.2759; 0.5089 0.2539 0.7763; 0.4902 0.5087 0.0321; 0.4912 0.5037 0.5240; 0.5067 0.7463 0.2815; 0.5161 0.7482 0.7778; 0.7547 0.0037 0.2736; 0.7445 0.0135 0.7652; 0.7415 0.2426 0.0266; 0.7446 0.2533 0.5200; 0.7558 0.5026 0.2761; 0.7634 0.5073 0.7764; 0.7398 0.7432 0.0345; 0.7524 0.7516 0.5267", "O": "0.1473 0.1270 0.1577; 0.1015 0.1171 0.4011; 0.1456 0.1127 0.6475; 0.1137 0.1205 0.8959; 0.0819 0.3622 0.1287; 0.1552 0.3670 0.3842; 0.0837 0.3545 0.6267; 0.1694 0.3603 0.8755; 0.1418 0.6147 0.1466; 0.1032 0.6194 0.3972; 0.1529 0.6182 0.6494; 0.1123 0.6124 0.8976; 0.0968 0.8581 0.1359; 0.1615 0.8631 0.3785; 0.0917 0.8561 0.6199; 0.1535 0.8596 0.8722; 0.3932 0.1362 0.1477; 0.3507 0.1327 0.3981; 0.3947 0.1393 0.6488; 0.3585 0.1396 0.8998; 0.3333 0.3955 0.1259; 0.4070 0.3891 0.3780; 0.3346 0.3942 0.6271; 0.4203 0.3996 0.8761; 0.3905 0.6394 0.1505; 0.3537 0.6322 0.3980; 0.4046 0.6392 0.6481; 0.3606 0.6418 0.8994; 0.3384 0.8953 0.1229; 0.4090 0.8867 0.3828; 0.3395 0.8949 0.6288; 0.4194 0.8957 0.8739; 0.6397 0.1120 0.1452; 0.6012 0.1179 0.3945; 0.6416 0.1285 0.6428; 0.6030 0.1191 0.8950; 0.5827 0.3568 0.1254; 0.6551 0.3644 0.3786; 0.5877 0.3706 0.6304; 0.6720 0.3590 0.8733; 0.6382 0.6142 0.1546; 0.6051 0.6206 0.4044; 0.6556 0.6303 0.6548; 0.6108 0.6178 0.9036; 0.5861 0.8588 0.1316; 0.6608 0.8632 0.3844; 0.5975 0.8776 0.6382; 0.6812 0.8656 0.8848; 0.8799 0.1465 0.1564; 0.8518 0.1249 0.4036; 0.8933 0.1325 0.6485; 0.8530 0.1256 0.8934; 0.8289 0.4004 0.1169; 0.9034 0.3806 0.3767; 0.8348 0.3916 0.6250; 0.9204 0.3983 0.8721; 0.8918 0.6344 0.1507; 0.8524 0.6278 0.4000; 0.9047 0.6243 0.6430; 0.8647 0.6556 0.8941; 0.8380 0.8847 0.1313; 0.9064 0.8810 0.3909; 0.8529 0.8783 0.6580"}}, "run_times": ["tighter r²SCAN+rVV10 relaxations of the phases in our DFT code, 4 runs (95 atoms): 65 to 82 s each on 8 vCPUs (AMD EPYC, Intel Xeon).", "one route's r²SCAN+rVV10 relaxations and elastic bands in our DFT code, with starts and steps from PET-MAD, 3 runs (95 atoms): 784 to 2,026 s each on 8 vCPUs (AMD EPYC).", "a search for paths with PET-MAD, and its r²SCAN+rVV10 saddles in our DFT code, 2 runs (95 atoms): 719 to 1,557 s each on 16 vCPUs (AMD EPYC).", "r²SCAN+rVV10 single points in our DFT code, with a search for lower electronic states and Bader charges (95 atoms): 631 s on 16 vCPUs (AMD EPYC).", "the phases, bands and saddle relaxed again in r²SCAN, in our DFT code, with steps from PET-MAD (95 atoms): 1,373 s on 8 vCPUs (AMD EPYC).", "tighter r²SCAN relaxations of the phases in our DFT code (95 atoms): 207 s on 8 vCPUs (Intel Xeon).", "r²SCAN single points in our DFT code, with a search for lower electronic states (95 atoms): 334 s on 16 vCPUs (Intel Xeon).", "the phases, bands and saddle relaxed again in PBEsol, in our DFT code, with steps from PET-MAD (95 atoms): 1,065 s on 8 vCPUs (AMD EPYC).", "tighter PBEsol relaxations of the phases in our DFT code (95 atoms): 194 s on 8 vCPUs (Intel Xeon).", "PBEsol single points in our DFT code, with a search for lower electronic states (95 atoms): 64 s on 16 vCPUs (AMD EPYC).", "the phases, bands and saddle relaxed again in LDA, in our DFT code, with steps from PET-MAD (95 atoms): 1,401 s on 8 vCPUs (AMD EPYC).", "tighter LDA relaxations of the phases in our DFT code (95 atoms): 93 s on 8 vCPUs (AMD EPYC).", "LDA single points in our DFT code, with a search for lower electronic states (95 atoms): 58 s on 16 vCPUs (AMD EPYC).", "HSE06 single points in our DFT code, with a search for lower electronic states (95 atoms): 51 s on one H200.", "r²SCAN+rVV10 single points in our DFT code, with a search for lower electronic states and Berry phases (95 atoms): 858 s on 16 vCPUs (AMD EPYC).", "r²SCAN single points in our DFT code, with a search for lower electronic states and Berry phases (95 atoms): 1,034 s on 16 vCPUs (AMD EPYC).", "PBEsol single points in our DFT code, with a search for lower electronic states and Berry phases (95 atoms): 281 s on 16 vCPUs (AMD EPYC).", "LDA single points in our DFT code, with a search for lower electronic states and Berry phases (95 atoms): 273 s on 16 vCPUs (AMD EPYC)."]}